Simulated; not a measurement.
{"step": "Ru(CH3C(O)CHC(CH2)O)(acac)2* → Ru(acac)2* + CH3C(O)CHC(CH2)O*", "covered_by": "Si*, 25 in the cell, or 15.7 a nm²", "abbreviations": {"acac": "acetylacetonate, C5H7O2"}, "face": "Ru(0001)", "about": "Part of a network of reactions for the thermal atomic layer deposition of Ru on itself. The slab was cut from the crystal at rev-vdW-DF2's lattice (a = 2.711, c = 4.276 Å), and is 6.4 Å thick, with its lowest 50% of atoms held. In rev-vdW-DF2's tests of this slab with Cl, CO and an adatom, a finer k-mesh than the energies' moved an energy of adsorption by up to 0.01 eV (0.5%), a wider cell (where the site was the same) by 0.01 eV (0.6%), and more held layers by 0.07 eV (3.3%), where the percentages are of those energies' mean size.", "method": "Plane-wave PAW DFT in our DFT code. rev-vdW-DF2 made the structures and vibrations, from starts that learned potentials proposed, and r²SCAN+rVV10, optB88-vdW and RPBE are single points on those structures. optB88-vdW is close kin to rev-vdW-DF2, so their agreement shows little. RPBE has no dispersion, so it binds large fragments too weakly, to the slab and to each other. A star marks what is adsorbed. Energies are electronic, with no zero-point energy unless they say so. PET-MAD ran with D3 dispersion. The slab is Ru100, with its lowest 50 atoms held, in a cell of 1.59 nm² by 27.5 Å, with a dipole correction. Its k-mesh is 2×2 shifted for structures and 3×3 shifted for energies, which are extrapolated from a Gaussian smearing of 0.2 eV. Each energy had a search for lower electronic states. rev-vdW-DF2's also tested for a magnet, and the other methods have spin only where it found one. In a bond or a structure the slab's atoms are marked (s) and the layer's (l), and z is from the slab's highest atom under the layer alone. Atoms count as bonded within 1.22 times the sum of their covalent radii plus 0.1 Å, and hollows of different stacking aren't told apart. Wavenumbers are with the slab held still, so by the reduced mass the stretch of a bond to one of its atoms is too low, by up to about half where that atom is much the lighter. The layer is held still too, so the stretch of a heavy atom's bond to one of its light atoms can be several times too low. The layer serves as the surface. Its atoms stay near their places in the lowest arrangement found in which all touch the slab, and none of the slab's moves by over about 1.8 Å. Each energy is taken against that layer alone. Whatever the equation names is added to the whole layer. Whether such a layer would form, or last at a process's temperature, isn't tested here. Each reactant and product is at its lowest found, in a cell of its own with the whole layer.", "the_layer_alone_in_rev-vdW-DF2": {"copies_by_their_bonds": {"Si to 3 Ru": 23, "no bond to the slab": 2}, "contacts_of_bonding_length_between_copies": {"Si–Si": 59}}, "search": "The learned potential PET-MAD began 32 scans, and refined the lowest. DFT tried 2 of its lowest paths, and a lower one may exist. Moves between sites are taken to be faster than the step.", "known_errors": ["Against 15 barriers of small molecules on Ru, Rh, Ir and NiAl, derived from measurements (three are those of functionals that match molecular beams, one of them RPBE), the mean absolute error was 0.41 eV (46% of the mean size) in rev-vdW-DF2, 0.50 (55%) in r²SCAN+rVV10, 0.35 (39%) in optB88-vdW and 0.16 (18%) in RPBE. On average rev-vdW-DF2 put the 7 from the gas 0.56 eV (77%) too low, the 5 splittings on the surface 0.29 eV (31%) too low and the 3 recombinations 0.28 eV (22%) too high. In rev-vdW-DF2, 29 differences between them of over 0.2 eV (0.87 on average) were 58% off, and 86% had the right sign. So rev-vdW-DF2 missed our pass mark (0.2 eV and 25%, with differences under 50% off and 85% right in sign). RPBE met it. Trends between faces are barely tested. No measured case had a halogen, a precursor or a large ligand, or was on Mo or a silicide.", "In all 26 whole reactions that were checked against tabulated enthalpies (of metal halides, carbonyls and RuO₄), all four methods put the way from the gaseous precursor to the film too far uphill, by a mean 1.6 to 1.9 eV a molecule (47% to 57% of the mean size). Their spread doesn't show this error, and how it's shared among the steps is unknown.", "That check is of clean faces. Among spectators only two values were checked, water's binding among O on Ru and CO's barrier to burning among O on Rh (with 0.44 of a layer, against the measured 0.5), and the mean absolute error was 0.18 eV (20% of the mean size) in rev-vdW-DF2, 0.33 (37%) in r²SCAN+rVV10, 0.18 (21%) in optB88-vdW and 0.27 (30%) in RPBE. These are too few for a pass.", "A lower arrangement may exist. A fragment that is no step's reactant has seldom had such a start.", "Of 161 random states and tops on covered faces, a search twice as long from another seed found one lower by over 0.1 eV for 29 (18%), by 1.12 eV at most, and only a higher one for 25. It found one for 1 of the 2 that had none.", "In 14 random cases with no spin in the narrower cells, VASP's r²SCAN+rVV10 gave the saddles' heights over their two ends within 0.008 eV of this program's on average (1.0% of their mean size), and 0.04 eV at worst."], "outcome": "The top is a saddle that was converged on DFT's forces, with a negative curvature along its mode. DFT relaxations from its two sides gave the structures before and after it. Those could stop at 0.05 eV/Å, so either may be a shelf and no true minimum.", "top_above_the_reactants_eV": {"covered": {"rev-vdW-DF2": 0.4, "r²SCAN+rVV10": 0.38, "optB88-vdW": 0.41, "RPBE": 0.31, "range": "0.10 eV, 27% of their mean size (0.03 eV without RPBE)"}, "clean": {"rev-vdW-DF2": 0.59, "r²SCAN+rVV10": 0.82, "optB88-vdW": 0.57, "RPBE": 0.37}}, "top_above_the_products_eV": {"covered": {"rev-vdW-DF2": 2.59, "r²SCAN+rVV10": 2.83, "optB88-vdW": 2.57, "RPBE": 3.45, "range": "0.88 eV, 31% of their mean size (0.26 eV without RPBE)"}, "clean": {"rev-vdW-DF2": 1.13, "r²SCAN+rVV10": 1.26, "optB88-vdW": 1.0, "RPBE": 1.04}}, "reaction_energy_eV": {"covered": {"rev-vdW-DF2": -2.19, "r²SCAN+rVV10": -2.46, "optB88-vdW": -2.16, "RPBE": -3.15, "range": "0.99 eV, 40% of their mean size (0.30 eV without RPBE)", "signs": "agree"}, "clean": {"rev-vdW-DF2": -0.54, "r²SCAN+rVV10": -0.44, "optB88-vdW": -0.43, "RPBE": -0.67}}, "rise_of_the_top_from_the_clean_face_eV": {"rev-vdW-DF2": 1.05, "r²SCAN+rVV10": 0.93, "optB88-vdW": 0.81, "RPBE": -0.56, "range": "1.61 eV, 192% of their mean size (0.24 eV without RPBE)", "signs": "differ, but only by RPBE's"}, "rates": {"about": "By transition-state theory, at kT/h over the highest in free energy of the top and the two sides, with no tunnelling, diffusion or count of equivalent paths. Where two fragments meet, a constant is per site, and is to be multiplied by both coverages. The adsorbate's atoms vibrate harmonically on a rigid slab, with imaginary modes and those under 50 cm⁻¹ raised to that, which understates the entropy of what is loosely bound. They leave out the layer's own vibrations and the entropy of its arrangements.", "°C": [200, 300, 400], "forward": {"rev-vdW-DF2_zero_point_change_to_the_top_eV": -0.02, "rev-vdW-DF2_prefactor_over_the_top_at_300_°C_per_s": "4.0e+12", "log10_rate_constant_per_s": {"rev-vdW-DF2": [8.5, 9.3, 9.8], "r²SCAN+rVV10": [8.8, 9.5, 10.0], "optB88-vdW": [8.5, 9.2, 9.7], "RPBE": [9.6, 10.1, 10.5], "range": [1.1, 0.9, 0.8], "range_without_RPBE": [0.3, 0.3, 0.3]}}, "backward": {"rev-vdW-DF2_zero_point_change_to_the_top_eV": 0.01, "rev-vdW-DF2_prefactor_over_the_top_at_300_°C_per_s": "8.2e+10", "log10_rate_constant_per_s": {"rev-vdW-DF2": [-16.7, -11.9, -8.6], "r²SCAN+rVV10": [-19.3, -14.1, -10.4], "optB88-vdW": [-16.5, -11.7, -8.4], "RPBE": [-25.9, -19.5, -15.0], "range": [9.4, 7.8, 6.6], "range_without_RPBE": [2.8, 2.4, 2.0]}}}, "in_rev-vdW-DF2": {"apart": {"Ru(CH3C(O)CHC(CH2)O)(acac)2*": "Ru to 3 Si; O to 1 Si (×3); C to 1 Si (×3)", "Ru(acac)2*": "Ru to 4 Si; O to 1 Si", "CH3C(O)CHC(CH2)O*": "C to 1 Si (×3); O to 1 Si (×2)"}, "along_the_path": {"before": {"eV_against_the_top_on_the_structures_mesh": -0.31, "parting_Ru1–O6_Å": 2.28, "bonded": "Ru to 2 Si; O to 1 Si (×3); C to 1 Si (×4)"}, "top": {"eV_against_the_top_on_the_structures_mesh": 0.0, "parting_Ru1–O6_Å": 2.75, "bonded": "Ru to 3 Si; O to 1 Si (×3); C to 1 Si (×4)"}, "after": {"eV_against_the_top_on_the_structures_mesh": -0.5, "parting_Ru1–O6_Å": 3.28, "bonded": "Ru to 3 Si; O to 1 Si (×3); C to 1 Si (×4)"}}, "at_the_top": {"bonds_to_the_slab_Å": {"Ru1–Si(l)": [2.32, 2.47, 2.92], "O6–Si(l)": [1.72], "C7–Si(l)": [1.92], "C9–Si(l)": [2.06], "O14–Si(l)": [1.67], "C19–Si(l)": [1.94], "O20–Si(l)": [1.74], "C21–Si(l)": [2.17]}, "own_bonds_Å": {"C2–C5": 1.34, "C5–O6": 1.38, "C5–C7": 1.5, "C7–C9": 1.54, "C9–C10": 1.51, "C9–O14": 1.44, "C15–C19": 1.52, "Ru1–O20": 2.11, "C19–O20": 1.47, "C19–C21": 1.53, "C21–C23": 1.46, "C23–C24": 1.5, "Ru1–O28": 2.03, "C23–O28": 1.27, "C29–C33": 1.51, "Ru1–O34": 2.11, "C33–O34": 1.27, "C33–C35": 1.41, "C35–C37": 1.4, "C37–C38": 1.5, "Ru1–O42": 2.02, "C37–O42": 1.29}, "bader_charge_e": -4.43, "bader_charges_e": {"Ru1": 0.65, "C2": -0.03, "C5": 0.48, "O6": -1.35, "C7": -0.59, "C9": -0.03, "C10": 0.03, "O14": -1.3, "C15": 0.03, "C19": -0.17, "O20": -1.24, "C21": -0.39, "C23": 0.79, "C24": 0.01, "O28": -1.07, "C29": 0.02, "C33": 0.78, "O34": -1.1, "C35": -0.06, "C37": 0.72, "C38": 0.01, "O42": -1.09}, "work_function_eV": {"the_layer_alone": 5.03, "with_it": 3.86}, "wavenumbers_cm-1": "63i 52 56 62 78 81 97 100 102 108 143 147 159 164 172 174 180 196 203 206 219 223 240 240 242 248 260 263 281 285 298 317 338 372 374 414 419 431 457 477 483 537 550 573 589 595 615 645 651 666 683 691 703 718 752 769 806 821 840 877 919 921 935 947 956 962 990 998 1003 1008 1013 1014 1016 1033 1040 1083 1105 1114 1116 1169 1187 1188 1225 1250 1328 1337 1340 1342 1343 1350 1370 1385 1395 1410 1411 1412 1418 1420 1425 1430 1431 1441 1479 1501 1534 1607 2921 2925 2928 2933 2949 2952 2984 2984 2986 2995 3000 3008 3014 3019 3029 3046 3047 3068 3104 3162", "structure_Å": "Ru1 0.00 0.00 3.66; C2 -3.37 2.34 5.36; H3 -3.32 1.35 5.81; H4 -3.85 3.15 5.91; C5 -2.86 2.57 4.14; O6 -2.28 1.53 3.45; C7 -2.97 3.89 3.45; H8 -3.79 4.46 3.91; C9 -1.71 4.78 3.44; C10 -1.50 5.57 4.71; H11 -2.35 6.25 4.87; H12 -1.43 4.87 5.57; H13 -0.57 6.15 4.66; O14 -0.57 3.91 3.25; C15 3.42 2.01 4.60; H16 4.51 1.98 4.76; H17 2.91 1.66 5.51; H18 3.13 3.05 4.41; C19 3.03 1.12 3.43; O20 1.58 1.33 3.24; C21 3.48 -0.32 3.65; H22 4.43 -0.26 4.21; C23 2.64 -1.30 4.33; C24 3.30 -2.40 5.11; H25 3.41 -2.07 6.16; H26 2.67 -3.30 5.10; H27 4.31 -2.63 4.73; O28 1.38 -1.30 4.40; C29 -0.44 1.52 7.76; H30 -0.90 1.08 8.66; H31 -0.90 2.50 7.57; H32 0.63 1.69 7.93; C33 -0.63 0.65 6.54; O34 0.02 1.03 5.51; C35 -1.51 -0.45 6.60; H36 -1.98 -0.65 7.56; C37 -1.89 -1.28 5.54; C38 -2.94 -2.34 5.75; H39 -2.54 -3.32 5.43; H40 -3.25 -2.40 6.80; H41 -3.81 -2.12 5.12; O42 -1.46 -1.23 4.32; Si(l) 0.96 1.04 1.64; Si(l) -0.24 -1.10 1.63; Si(l) -1.93 1.15 1.81; Si(l) -3.42 3.60 1.61; Si(l) -1.79 5.96 1.75; Si(l) -0.33 3.63 1.62; Si(l) 3.71 1.48 1.65; Si(l) 4.52 -1.11 1.92"}}, "notes": ["Ru(CH3C(O)CHC(CH2)O)(acac)2* is bound differently on the clean face (Ru to 2 Ru; C to 1 Ru (×6); O to 1 Ru (×5); H to 1 Ru), so the two faces' values are of unlike states.", "Ru(acac)2* is bound differently on the clean face (Ru to 3 Ru; C to 1 Ru (×6); O to 1 Ru (×4)), so the two faces' values are of unlike states.", "Some of the clean face's values are from a cell of another width.", "The two faces' tops are bound in unlike ways, so their difference includes a change of path."], "run_times": ["a search for a fragment's layers with the learned potential PET-MAD (137 atoms): 3,958 s on 16 vCPUs (AMD EPYC).", "anneals by molecular dynamics, and relaxations with a learned potential, and not DFT, 3 runs (125 to 129 atoms): 94 to 144 s each on one shared H100.", "relaxations with a learned potential, and not DFT, 3 runs (125 to 129 atoms): 2 to 5 s each on one shared H100.", "rev-vdW-DF2 relaxation of a slab in our DFT code, 18 runs (125 to 129 atoms): 85 to 1,131 s each on 16 vCPUs (AMD EPYC, Intel Xeon).", "rev-vdW-DF2 single point on a slab in our DFT code, with a search for lower electronic states, 3 runs (125 atoms): 75 to 2,679 s each on 16 vCPUs (Intel Xeon).", "a search for a fragment's poses with the learned potential PET-MAD (167 atoms): 2,370 s on 16 vCPUs (Intel Xeon).", "a search for a step's saddles with the learned potential PET-MAD (167 atoms): 2,112 s on 16 vCPUs (Intel Xeon).", "rev-vdW-DF2 search for a saddle and its ends in our DFT code, with the learned potential PET-MAD choosing the steps (167 atoms): 7,479 s on 16 vCPUs (Intel Xeon).", "r²SCAN+rVV10 single point on a slab in our DFT code, with a search for lower electronic states, 2 runs (125 to 167 atoms): 452 to 1,232 s each on 16 vCPUs (AMD EPYC, Intel Xeon).", "optB88-vdW single point on a slab in our DFT code, with a search for lower electronic states, 2 runs (125 to 167 atoms): 296 to 339 s each on 16 vCPUs (Intel Xeon).", "RPBE single point on a slab in our DFT code, with a search for lower electronic states, 2 runs (125 to 167 atoms): 90 to 101 s each on 16 vCPUs (AMD EPYC).", "rev-vdW-DF2 single point on a slab in our DFT code, with a search for lower electronic states (167 atoms): 671 s on 32 vCPUs (AMD EPYC).", "a run of our DFT code that needed more memory, 7 runs (167 atoms): 474 to 2,126 s each on 16 vCPUs (AMD EPYC, Intel Xeon).", "rev-vdW-DF2 force constants of an adsorbate by finite differences in our DFT code, 7 runs (167 atoms): 1,813 to 5,227 s each on 32 vCPUs (AMD EPYC, Intel Xeon)."]}